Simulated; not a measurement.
{"formula": "BaAuIn6", "space_group": "P4/mmm", "property": "optical response and colour of a metal", "method": {"name": "r²SCAN", "program": "dft", "known_error": "In our tests on 21 metals, its reflectance near 633 nm missed the measured one by 4 percentage points in the median, but by 19 to 28 in copper, TiN and AuAl₂, and in an earlier test by 38 in VN."}, "notes": ["The spectrum is that of independent particles, without local fields or spin–orbit coupling. The free electrons' damping isn't calculated, but taken as 0.1 eV. The transitions between bands are smeared by 0.1 eV, and their lifetimes, which would smooth peaks and dips, are left out.", "A reflectance is a flat surface's at normal incidence, and the colour is that of its mirror reflection in daylight. They and ε are means over polarisations. The film is free-standing and has that mean ε, and the sunlight is AM1.5G. The sphere is far smaller than the wavelength, and a value for a range is a mean over photon energy.", "The lowest plasmon is taken as the first energy at which ε₁ rises through zero with an ε₂ under 2, or under 5 if that zero is sharp. The strongest peak of energy loss can lie far higher. Over 8 eV ε₁ often grazes zero, so the plasmon can be many eV wide, and another zero could have counted. Its energy hasn't been tested against measurement."], "structure": {"cell": {"a": 4.954, "c": 8.973}, "sites": [["Ba", "1a", 0, 0, 0], ["Au", "1b", 0, 0, 0.5], ["In", "2h", 0.5, 0.5, 0.1554], ["In", "4i", 0, 0.5, 0.3326]], "relaxed_in": "r²SCAN", "starting_structure": "a calculated one from the Alexandria database"}, "values": {"unscreened_plasma_energy_of_free_electrons_eV": 4.85, "least_unscreened_plasma_energy_over_polarisations_eV": 3.44, "polarisation_of_plasmon_and_onset": "across c", "lowest_plasmon_eV": 10.73, "interband_onset_eV": null, "reflectance_percent": {"450 nm": 65, "550 nm": 63, "633 nm": 60, "650 nm": 59}, "permittivity_at_633_nm": {"ε1": -2.0, "ε2": 25}, "interband_ε2": {"0.5 eV": 55, "0.75 eV": 32, "1 eV": 30, "1.25 eV": 25, "1.5 eV": 24, "2 eV": 25, "3 eV": 15, "5 eV": 3.1}, "plasmonic_quality_−ε1/ε2_at_633_nm": 0.08, "colour_CIELAB": {"L*": 83, "a*": -1, "b*": -2, "C*": 2}, "sunlight_absorbed_by_an_opaque_piece_percent": 35, "daylight_through_a_10_nm_film_percent": 18, "width_of_hyperbolic_range_eV": 0.0, "absorption_of_a_small_sphere_in_water_um2_per_um3": {"400 to 700 nm": 12, "700 to 1350 nm": 4.9}, "mean_interband_ε2_from_800_to_2500_nm": 31}, "ground_state": {"method": "r²SCAN", "program": "dft", "energy_above_hull_meV_per_atom": 8, "magnetic_order": "none"}, "notes_on_the_results": {"notes": ["The free electrons' plasma energy is 4.85 eV (5.4 across c and 3.4 along c). The plasmon is given for light polarised across c, where the crystal conducts best. With the transitions between bands, the lowest plasmon lies at 10.73 eV, where that polarisation's ε₁ rises through zero and ε₂, with the free electrons' part, is 0.47.", "For light polarised across c, the ε₂ of the transitions between bands is already over 1 at 0.3 eV, the lowest energy that is looked at, so no onset is given. A clear window, in which it stays under 1 just above the plasmon, is looked for only where the plasmon lies under 5 eV.", "At 633 nm, by axis, ε is −7.4 + 25i across c and 8.7 + 25i along c. Depending on the polarisation, it reflects 63% across c and 53% along c, a contrast of 10 points.", "The absorption of a small sphere of it in water has no strong, clear peak between 0.5 and 5 eV, but rises to 155 μm² per μm³ by 5 eV. The sphere's plasmon needs ε₁ near −3.5 and a small ε₂.", "From 1.48 eV to 2.46 eV, ε₁ is negative for one polarisation and positive for another, and that is the widest of several such stretches. But to count as hyperbolic it has to be larger in size than ε₂ in both, and no such range is 0.05 eV wide. Within that stretch it comes nearest at 2.00 eV, where ε is −8.1 + 25i across c and 8.1 + 26i along c."]}, "run_times": {"this_property": ["r²SCAN single point with independent-particle optics (8 atoms, 294 k-points, 66 empty bands, k·p interpolation between the k-points): 34 min on 4 vCPUs (AMD EPYC)."]}}